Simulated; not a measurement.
{"formula": "SrCoP", "space_group": "P4/nmm", "property": "orbital make-up of the electronic states", "method": {"name": "r²SCAN+rVV10, with Löwdin's projections of the states", "program": "our DFT code", "known_error": "In our tests on 61 crystals, our DFT code and VASP agreed within 0.05 eV on a centre and 1 point on a share nine times in ten, but another choice of orbitals often changes a share by 10 to 60% of itself, and typically moves a centre by 0.1 eV, or by 0.3 for an early metal's d and 0.7 for a metal's p."}, "notes": ["Our DFT code projects the states on free atoms' orbitals, made orthogonal by Löwdin's method, and our own script averages over energy, so counts and shares are approximate.", "A shell's centre is the mean energy of the middle 80% of its filled states, over all its element's atoms, and its marks are the means around their 10% and 90% points. Its count includes its share of the bonds, so a formally empty shell has one too.", "Energies are from the Fermi level, and states are counted down to −12 eV, or −17 for P 3p. A shell may have gaps between its marks, so its centre is a mean and needn't be a level. Weight in a distant band can pull a mark far out, and the centre too.", "Densities of states are of both spins, and are converged to about 5%, except beside narrow peaks and in dips. Those at the Fermi level are averaged over about 0.1 eV, so beside a steep edge they take in its tail.", "The rest of the states lies in shells that aren't named, such as most elements' outer s, or in no orbital, as between the atoms. Most metals' empty p shells aren't projected on, so their neighbours' counts and shares take in part of that weight.", "The empty d shell of Sr is projected on for the shares, and not for the counts.", "The d shell of Sr is wide enough to take in part of the neighbours' states, so its weight at the Fermi level can be too high.", "The remaining notes are on the crystal's structure and ground state.", "r²SCAN puts the magnetic metals Cr, Fe and Co too low in energy beside many of their compounds, so one that has been made can seem unstable, most of all where that element is among its competing phases.", "r²SCAN+rVV10 can give a metal moments that are too large, or that the real one lacks, and can choose the wrong order."], "caution": "The crystal's structure or ground state is in some doubt; see the notes after the results.", "values": {"filled_shells": {"Co 3d": {"electrons_per_atom": 8.0, "centre_eV": -2.26, "lower_mark_eV": -4.6, "upper_mark_eV": -0.8}, "P 3p": {"electrons_per_atom": 4.1, "centre_eV": -4.35, "lower_mark_eV": -5.9, "upper_mark_eV": -1.7}}, "states_at_the_fermi_level_per_eV_per_atom": 0.41, "mean_states_per_eV_per_atom_in_ranges_from_the_fermi_level": {"−1.5 to 0 eV": 0.81, "−0.3 to 0 eV": 0.4, "0 to 0.3 eV": 0.47, "0 to 1.5 eV": 0.66}, "shares_at_the_fermi_level_percent": {"Co 3d": 42, "Sr 4d": 29, "P 3p": 19, "the rest": 10}, "states_at_the_fermi_level_per_eV_per_atom_of_its_element": {"Sr 4d": 0.36, "Co 3d": 0.52, "P 3p": 0.23}}, "structure": {"origin_choice": 2, "cell": {"a": 3.812, "c": 8.933}, "sites": [["Sr", "2c", 0.25, 0.25, 0.2941], ["Co", "2a", 0.75, 0.25, 0], ["P", "2c", 0.25, 0.25, 0.8744]], "relaxed_in": "r²SCAN+rVV10", "starting_structure": "a calculated one from the Alexandria database"}, "ground_state": {"method": "r²SCAN+rVV10", "program": "our DFT code", "energy_above_hull_meV_per_atom": 79, "magnetic_order": "ferromagnetic", "kind_of_order_is_decided_in_this_method": false}, "notes_on_the_results": {"notes": ["Within 1.5 eV of the Fermi level the density of states, per eV and atom and averaged over about 0.1 eV, is highest (1.58) at the lower end of that range. Within 1.5 eV of the Fermi level it is lowest (0.40) at −0.15 eV.", "The remaining notes are on the crystal's structure and ground state.", "An estimate puts this formula's other structure higher. It rests on a stored DFT result in our DFT code's r²SCAN, shifted by a fit to the scale of our DFT code's r²SCAN+rVV10. Only the shift depends on a structure that a learned potential relaxed.", "The magnetic order is undecided, since the lowest states are too close to rank with confidence."]}, "run_times": {"this_property": ["Our DFT code, r²SCAN+rVV10 single point with density of states, 2 runs (6 atoms, 324 k-points, 2,312-point k-mesh for the density of states, spin-polarised): 23 to 24 s each on 16 vCPUs (AMD EPYC).", "Of these, the runs added for the analysis of the shells (methods run: r²SCAN+rVV10) used 6.1 vCPU-minutes.", "Of these, the runs added for the analysis of the Fermi level (methods run: r²SCAN+rVV10) used 6.4 vCPU-minutes.", "A calculation may also rest on runs that weren't added for it."]}}